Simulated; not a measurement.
{"material": "amorphous Si₆₅Mg₃₅ oxynitride with 56% N", "nominal_atomic_percent": {"Mg": 15.29, "N": 31.54, "O": 24.78, "Si": 28.4}, "how_its_cells_were_made": "The learned potential PET-MAD-S 1.6 cooled 6 melts of about 99 atoms (starting temperature 3800 to 4000 K) at 83 to 87 K/ps, with its pressure corrected to DFT's, to 45% of their starting temperature, and then to 300 K in a few ps. VASP, in r²SCAN+rVV10 without spin, then relaxed each glass's atoms and volume at 0 K. Springs kept the hot anions from pairing. So fast a quench leaves more disorder than a real glass has, and the composition may really crystallise or unmix.", "cell": "Number 6 of 6. One cell's values scatter about the glass's.", "atoms_in_the_cell": {"Mg": 16, "N": 32, "O": 24, "Si": 28}, "structure": {"method": "A learned potential's quench, last relaxed in r²SCAN+rVV10 by our DFT code.", "cubic_cell_side_angstrom": 10.488, "positions_angstrom": {"Mg": [[6.87, 0.22, 0.4], [6.35, 7.91, 3.27], [3.42, 0.39, 6.07], [4.25, 3.63, 7.32], [5.1, 8.74, 8.21], [5.78, 5.5, 0.42], [1.32, 9.74, 3.48], [4.82, 5.67, 4.75], [0.06, 4.04, 2.83], [8.7, 9.61, 4.03], [0.09, 3.43, 10.11], [2.35, 7.27, 1.49], [7.65, 4.66, 4.51], [7.53, 3.61, 8.83], [9.52, 9.0, 7.76], [10.32, 9.9, 0.35]], "N": [[10.41, 6.29, 3.99], [9.34, 7.37, 8.98], [2.32, 10.32, 9.41], [0.57, 0.63, 1.93], [1.75, 5.35, 2.23], [8.9, 7.42, 6.34], [2.61, 5.09, 4.86], [3.66, 8.85, 0.43], [4.95, 1.78, 3.14], [2.73, 4.93, 7.81], [5.02, 0.91, 10.03], [3.38, 8.72, 6.15], [3.47, 10.12, 4.0], [6.59, 1.66, 5.33], [9.49, 2.84, 8.23], [3.17, 0.84, 1.52], [1.69, 2.67, 3.45], [6.96, 9.24, 5.17], [3.77, 2.57, 5.57], [1.0, 8.09, 0.11], [2.21, 7.77, 3.51], [9.5, 2.84, 1.36], [2.95, 7.62, 8.54], [5.11, 5.94, 9.05], [1.19, 6.87, 6.3], [8.47, 5.01, 2.67], [4.43, 4.21, 1.48], [8.44, 0.61, 6.62], [8.91, 1.11, 3.74], [5.54, 0.11, 7.37], [10.11, 0.22, 8.88], [8.88, 3.36, 5.49]], "O": [[7.5, 1.2, 9.12], [5.51, 9.76, 2.01], [1.89, 3.08, 0.77], [5.35, 5.05, 6.51], [0.2, 5.31, 10.1], [5.78, 2.84, 8.22], [7.59, 5.41, 7.85], [5.71, 3.92, 3.98], [7.55, 4.54, 0.05], [9.54, 7.03, 1.24], [6.23, 8.93, 10.02], [8.31, 7.87, 3.21], [10.04, 5.17, 7.26], [1.01, 9.13, 7.5], [6.88, 6.43, 4.84], [2.92, 5.7, 0.01], [1.82, 1.11, 7.05], [5.7, 7.17, 1.49], [6.3, 7.5, 7.16], [4.71, 7.48, 4.12], [6.87, 2.9, 1.82], [1.07, 3.7, 6.11], [10.44, 8.97, 4.76], [8.62, 0.13, 1.22]], "Si": [[1.69, 6.15, 3.7], [2.18, 8.06, 7.04], [1.82, 5.27, 6.47], [5.23, 2.41, 4.69], [9.14, 6.57, 2.72], [2.78, 4.5, 1.19], [8.35, 1.78, 5.16], [3.59, 0.22, 0.01], [9.92, 3.62, 6.76], [8.93, 1.22, 8.18], [1.82, 1.79, 1.98], [7.26, 7.7, 5.78], [1.2, 0.18, 8.16], [5.38, 3.21, 2.37], [5.82, 1.26, 8.61], [3.41, 5.98, 8.94], [2.38, 3.29, 4.81], [6.75, 0.14, 6.16], [6.02, 5.93, 7.66], [9.43, 1.26, 2.13], [4.28, 0.31, 2.71], [9.0, 6.33, 7.75], [3.48, 8.47, 4.46], [10.35, 7.43, 5.3], [5.29, 8.54, 0.77], [10.29, 6.84, 10.29], [8.14, 3.89, 1.43], [2.36, 8.63, 9.8]]}}, "density": {"method": "The volume that VASP's r²SCAN+rVV10 gave after the learned potential's quench.", "known_error": "It was 4% from the measured density (root mean square) in 45 oxide glasses and dense films.", "g_per_cm3": 2.89}, "thermal_conductivity": {"method": "Calculated by the harmonic theory of Allen and Feldman, in r²SCAN+rVV10 without spin, by our plane-wave PAW DFT code. That relaxed the cell's atoms again at its volume, to 0.003 eV/Å, and found its force constants by perturbation theory, at 500 eV and Γ. They were interpolated to 4×4×4 wavevectors, with the long-ranged forces of the Born charges. A mode's diffusivity sums its couplings to the others by the heat flux, and we gave that sum's delta function a Gaussian's standard deviation of 1.5 meV, which is four spacings of the lower half of the modes. The modes have Bose–Einstein statistics, and the structure is frozen at every temperature. Anharmonicity, the long free paths of sound waves, any electrons' heat and a film's interfaces are left out.", "known_error": "It usually reads low, and it failed its check on films. For about 55 bulk oxide glasses at room temperature, it gave a median 0.8 of the measured value, and 0.65 to 1.1 for eight in ten. About a quarter of those were measured as diffusivities, which we multiplied by our own heat capacities. For 19 oxide and nitride films the median was 0.8 too, but that range was 0.5 to 1.6, and it predicted the changes between one laboratory's films no better than assuming none. In–Zn and In–Ga–Zn oxides read 0.45 to 0.75, and no oxide of Hf or Zr could be checked. Other temperatures are nearly unchecked, and the cold values can be much lower still, as Si₃N₄'s was at 100 K.", "cautions": ["Some of these results are doubtful; see the notes after them."], "at_300_k_w_per_m_k": 1.22, "along_x_y_and_z_at_300_k_w_per_m_k": [1.23, 1.21, 1.23], "by_temperature_w_per_m_k": {"100 K": 0.494, "150 K": 0.771, "200 K": 0.974, "250 K": 1.12, "300 K": 1.22, "400 K": 1.36, "500 K": 1.45, "600 K": 1.5}, "notes_on_the_results": {"cautions": ["In this cell, halving or doubling the Gaussian changes the value at 100 K by 10%."]}}, "dielectric_response": {"method": "Perturbation theory in r²SCAN+rVV10 by our DFT code, on a shifted 2×2×2 mesh, with the ions' part from the harmonic modes at Γ. One soft mode can dominate that part in a cell.", "known_error": "These weren't themselves checked against measurements. In 356 oxide cells both constants were a median 2% above those of a method in VASP, whose static constant erred by about 25% against measured oxides. That one was 1.6 to 1.8 times too high for five of nine films with much La or Zr, and only 0.4 to 0.6 of the four highest measured constants, those of Nb₂O₅, SrTa₂O₆, LaLuO₃ and a bismuth borate.", "electronic_dielectric_constant": 3.36, "static_dielectric_constant": 8.86, "mean_born_charges_e": {"Mg": 2.08, "N": -2.31, "O": -1.95, "Si": 3.12}}, "run_times": ["r²SCAN+rVV10 relaxation, perturbation theory with a field and Allen–Feldman sums in our DFT code (100 atoms): 399 s on 16 vCPUs (AMD EPYC)."]}